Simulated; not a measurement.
{"formula": "KNa2Ag2Br5", "space_group": "C2/m", "property": "band gap", "method": {"name": "HSE06, without phonons or spin–orbit coupling, but for the values that name the coupling", "program": "dft", "known_error": "In our tests on 80 compounds of Cu or Ag, HSE06 missed the measured gap by 0.35 eV on average, and was usually too narrow."}, "notes": ["Coordinates of k are in the reciprocal axes of the conventional cell."], "values": {"band_gap_eV": 3.6, "gap_type": "indirect", "valence_top_at": "zone-boundary point k = (1, 0, −0.5)", "conduction_bottom_at": "Γ", "least_direct_gap_eV": 3.69, "least_direct_gap_at": "Γ", "band_gap_with_spin_orbit_eV": 3.58}, "structure": {"cell": {"a": 13.799, "b": 4.195, "c": 10.4, "beta": 119.04}, "sites": [["K", "2a", 0, 0, 0], ["Na", "4i", 0.4052, 0, 0.6006], ["Ag", "4i", 0.203, 0, 0.7921], ["Br", "2c", 0, 0, 0.5], ["Br", "4i", 0.2078, 0, 0.3124], ["Br", "4i", 0.3857, 0, 0.1119]], "relaxed_in": "r²SCAN+rVV10", "starting_structure": "a calculated one, made by putting other elements into a structure from the Materials Project or the Crystallography Open Database and relaxing it with the learned potential PET-OMat"}, "ground_state": {"method": "r²SCAN+rVV10", "program": "dft", "energy_above_hull_meV_per_atom": 26, "band_gap_eV": 2.8, "magnetic_order": "none"}, "notes_on_the_results": {"notes": ["The gap with spin–orbit coupling is HSE06's, less the 0.02 eV that the coupling takes from the gap in r²SCAN on this structure."]}, "run_times": {"this_property": ["HSE06 single point with band energies (10 atoms, 36 k-points, bands at 5 k-points): 16 s on 16 vCPUs (Intel Xeon).", "r²SCAN single point, 2 runs (10 atoms): 12 s (36 k-points) and 28 s (144 k-points) on 4 vCPUs (Intel Xeon).", "r²SCAN single point with band energies (10 atoms, 36 k-points, bands at 84 k-points): 12 s on 16 vCPUs (Intel Xeon).", "r²SCAN single point with band energies (10 atoms, 36 k-points, bands at 30 k-points): 11 s on 4 vCPUs (Intel Xeon).", "r²SCAN+SOC single point with band energies (10 atoms, 36 k-points, with a search for the band edges over many further k-points): 13 s on 16 vCPUs (Intel Xeon).", "Together these used 14 vCPU-minutes.", "Of these, the runs added for a study of the band edges with spin–orbit coupling (methods run: r²SCAN, r²SCAN+SOC) used 10 vCPU-minutes.", "A calculation may also rest on runs that weren't added for it."]}}